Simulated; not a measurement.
{"formula": "InGa3P4", "space_group": "P-43m", "property": "core-level shift in X-ray photoemission", "of": {"line": "P 2p", "reference": "CoP, in space group 62"}, "method": {"name": "r²SCAN without spin–orbit coupling, with a core electron taken out of one atom in a supercell of 32 atoms, and the valence electrons relaxed (ΔSCF). Our own script subtracts the reference crystal's result", "program": "VASP 6.6.1, with our DFT code and pydefect 0.10.1 for a charged supercell's images", "known_error": "In our tests on 31 lines of mostly covalent crystals with a gap and no oxygen or halogen, it missed the measured shifts by 0.3 eV on average, usually too high, and by about 0.9 in diamond, AlN and ZnS, while in ionic oxides most shifts were about 1 eV too high."}, "notes": ["The hole leaves the supercell charged. The screening part includes a correction of +0.25 eV for its periodic images, with the electrons' permittivity of 9.5 that our DFT code gives in r²SCAN.", "Counted from the valence band's top, as the known error's measurements of such crystals are too, a shift tells as much of that top as of the atom's charge. Counted from the Fermi level, as most spectra are, the line would lie higher by up to that top's real distance from the conduction band. The top is r²SCAN's, whose error differs between kinds of state, so a small shift between two crystals with unlike tops may be the functional's.", "A positive shift is a higher binding energy than the reference's. The initial-state part is from the level's depth in the ground state, and the screening part is positive where the hole is screened less well than in the reference. Satellites, vibrations and surfaces are left out.", "The level's depth is from the crystal's own cell, and the screening part from two runs of the supercell with the same settings, with the hole and without. There the hole's atom is a species of its own, and the others may have softer PAW files.", "The reference was calculated at its measured structure.", "The remaining notes are on the crystal's structure and ground state.", "The gap in r²SCAN is typically 20 to 30% too narrow, by our tests."], "values": {"binding_energy_from_the_valence_band_top_eV": 127.87, "binding_energy_shift_eV": -1.63, "initial_state_part_eV": -2.05, "screening_part_eV": 0.42, "counted_from": "the valence band's top", "reference_counted_from": "the Fermi level"}, "structure": {"cell": {"a": 5.566}, "sites": [["In", "1a", 0, 0, 0], ["Ga", "3c", 0, 0.5, 0.5], ["P", "4e", 0.2602, 0.2602, 0.2602]], "relaxed_in": "r²SCAN", "starting_structure": "an ordered model of a disordered alloy, made by putting other elements into a structure from the Materials Project or the Crystallography Open Database and relaxing it with the learned potential PET-OMat"}, "ground_state": {"method": "r²SCAN", "program": "our DFT code", "energy_above_hull_meV_per_atom": 25, "magnetic_order": "none"}, "run_times": {"this_property": ["Our DFT code, r²SCAN DFPT permittivity and Born charges with their ground state (8 atoms, 108 k-points, 256-point k-mesh for the density and further k-points of its own for the field's response): 33 s on 4 vCPUs (AMD EPYC).", "pydefect, image-charge correction: 3 s on 4 vCPUs (AMD EPYC).", "Its runs, timed or not, include those on its reference."]}}